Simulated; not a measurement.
{"formula": "CaBi2ScO6", "space_group": "R3", "property": "magnetocrystalline anisotropy and orbital moments", "method": {"name": "r²SCAN with spin–orbit coupling, by second variation with a local stand-in for r²SCAN's exchange–correlation kernel in the spins' response", "program": "dft", "known_error": "Our tests hardly cover such a crystal, and so don't give its error."}, "notes": ["These values belong to the calculated collinear order, which may well not be the real one, and another order would have others.", "Orbital moments are means over a site's atoms, within atomic spheres, in second variation, and positive where parallel to the atom's spin.", "The finest k-mesh has 800 points, with 88 empty bands and a smearing of 0.05 eV.", "The anisotropy is for 0 K, and includes the dipolar energy. We haven't tested the orbital moments against measurements.", "An element's sites are numbered as they come in the structure.", "The remaining notes are on the crystal's structure and ground state.", "r²SCAN can choose the wrong magnetic order, or give one to a crystal that really has none."], "caution": "Some of these results are doubtful; see the notes after them.", "values": {"anisotropy_constant_MJ_per_m3": 0.19, "anisotropy_energy_meV_per_magnetic_atom": 0.024, "easy_axis": "c", "direction_is_clear_of_the_known_error": false, "spin_magnetisation_T": 0.08, "orbital_moments_μB": {"spins along c": {"Bi1": 0.003}, "spins along a": {"Bi1": 0.001}}}, "structure": {"cell": {"a": 5.776, "c": 15.01}, "sites": [["Ca", "3a", 0, 0, 0], ["Bi", "3a", 0, 0, 0.2144], ["Bi", "3a", 0, 0, 0.7213], ["Sc", "3a", 0, 0, 0.5074], ["O", "9b", 0.0183, 0.3995, 0.7809], ["O", "9b", 0.0582, 0.6715, 0.2748]], "relaxed_in": "r²SCAN", "starting_structure": "a calculated one from the Alexandria database"}, "ground_state": {"method": "r²SCAN", "program": "dft", "energy_above_hull_meV_per_atom": 92, "magnetic_order": "ferromagnetic", "kind_of_order_is_decided_in_this_method": false}, "notes_on_the_results": {"notes": ["These values may be far off, even in sign, since it is an insulator in which Bi's moment isn't that of a d shell.", "Spin–orbit coupling is added to the collinear state by second variation. In r²SCAN the spin moments within atomic spheres are Bi1 0.11, O1 0.09, O2 0.18 μB. The magnetic atoms are taken to be those of Bi1, O1 and O2. Without spin–orbit coupling, and on a rough k-mesh, the gap is about 0.2 eV.", "The easy axis comes out as c. Spins at right angles to it, along a, cost 0.0240 meV per magnetic atom more, so K = 0.186 MJ/m³, to within about 0.012 from the k-points and their smearing. K is less than semilocal functionals usually miss by in an insulator, so which direction is easier isn't settled.", "In meV per magnetic atom, the energy along a less that along c is made of +0.0241 from spin–orbit coupling in second variation and +0.0000 from the dipolar fields of every atom's moment, an anion's too (without a sample's shape). Half the change in each element's spin–orbit energy is Ca +0.0002, Bi +0.0270, Sc −0.0001, O −0.0003. That splits what two elements cause together equally between them, and would add up to the first part if second order were exact.", "The anisotropy field 2|K|/M would be 5.8 T and the hardness 6.00, but no field, magnetic hardness or energy product is given as a value, since K's sign isn't settled.", "The DFT code's own check of how the spins respond is poor here, so second variation may be far off a self-consistent result.", "The remaining notes are on the crystal's structure and ground state.", "The magnetic order is undecided, since the lowest states are too close to rank with confidence.", "The gap depends on the order: in r²SCAN and on the same k-points, another state, with opposed spins and no net moment, has a gap that is 0.26 eV wider.", "In r²SCAN, a gap as narrow as this crystal's is often half the real one, or less.", "By the formula's charges, its Bi has a partly filled s shell, so in the real crystal those ions may split into two valences, and have no moments. In our tests the lowest forms of BaBiO₃, SrBiO₃ and BiO₂ had two Bi sites and no moments."]}, "run_times": {"this_property": ["r²SCAN single point with force-theorem magnetic anisotropy (10 atoms, 100 k-points, spin-polarised): 78 s on 4 vCPUs (Intel Xeon).", "r²SCAN single point with force-theorem magnetic anisotropy (10 atoms, 100 k-points, 800-point k-mesh for the non-self-consistent bands, spin-polarised): 70 s on 16 vCPUs (AMD EPYC).", "pymatgen, Ewald sums of magnetic dipoles: 1 s on 4 vCPUs (AMD EPYC).", "Together these used 24 vCPU-minutes."]}}